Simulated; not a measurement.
{"material": "amorphous TiO₂ on 3C-SiC", "family": "amorphous insulators on silicon, germanium and other cubic channels", "design": {"channel": "3C-SiC", "host": "Ti", "guest": null, "share": 0.4, "nitrogen": 0}, "what": "band alignment of amorphous TiO₂ and 3C-SiC(001), as the mean of 10 stacks", "method": "A stack is periodic, with two abrupt interfaces on 3C-SiC(001), and has no native oxide, interlayer, hydrogen or fixed charge. Both of the channel's faces end in Si. The insulator has just enough extra anions to take the electrons of the faces' cut bonds. The insulator was melted and quenched between the faces by the learned potential PET-MAD, with every mass set to 25 u, under restraints that keep the channel whole, its back bonds free of anions, the anions apart and the film unpolarised. Then r²SCAN relaxed it for up to about eight steps at one k-point, with the channel's inner planes held, and lined up the two sides by the potentials at their atoms. The insulator's edges are medians over 6 cells of the glass alone, which PET-MAD quenched and r²SCAN relaxed. They are from PBE0 with 1/ε∞ of exact exchange, in one snapshot of PET-MAD's zero-point and 300 K vibrations. The channel's edges are HSE06's at r²SCAN's lattice, with the valence edge raised as spin–orbit coupling raises r²SCAN's. The code is our DFT code, but for the channel's lattice and spin–orbit shift and the glass's ε∞, which are VASP's. The optical permittivity is from r²SCAN in VASP.", "check_against_measurements": {"summary": "This method failed its check, against internal photoemission from one group on 12 channels and photoemission from seven groups on silicon. Between channels, a change in the insulator's conduction edge over the channel's valence edge was 0.68 eV off (root mean square), where 0.5 was allowed and predicting no change gives 0.70. A change of insulator was 0.69 eV off for electrons, against 0.64, and 0.87 for holes, against 0.92. Without silica, both were about twice as far off as predicting no change. Against internal photoemission, the conduction edges of insulators other than silica lay 0.5 eV too low on silicon, on average, and 0.5 eV too high on germanium. Barriers for holes were 0.7 eV too high on average, and Al₂O₃'s and HfO₂'s on silicon 0.9 to 2.3 eV too high. Nine of the alloy channels weren't compared, SiGe among them. The channel's gap, which the barrier for electrons subtracts, is unchecked, as are the density, the permittivity and the bonds.", "properties": {}}, "caveats": ["The potential feels no long-range field, and it sets where the ions near the interface end up, and so the interface's dipole. Melting eight pairs again in r²SCAN moved their mean barriers by up to 0.7 eV, and the standard errors leave that out.", "A stack has a gap if r²SCAN gives it over 0.3 eV at its one k-point. The others are averaged in, and the mean is unsound if they are the majority.", "By our own rule, a cell is partly crystallised if its cations' strongest Bragg peak is over half a perfect crystal's. Glassy ones have 0.15 to 0.4 of it, and some lie between.", "The hybrid's gaps of these glasses can miss those of real films by about 2 eV either way. Silica's is 9.9 eV against a measured 8.9 (Afanas'ev and Stesmans, 2000)."], "percent_of_stacks_with_a_gap": 90.0, "channel_gap_ev": 2.221, "values": {"electron_barrier_ev": 0.637, "hole_barrier_ev": 1.802, "insulator_gap_ev": 4.66}, "standard_errors_of_sampling": {"electron_barrier_ev": 0.197, "hole_barrier_ev": 0.193, "insulator_gap_ev": 0.148}, "standard_deviation_between_stacks_ev": 0.56, "with_the_glass_edges_from": {"r2scan": {"electron_barrier_ev": -0.075, "hole_barrier_ev": 1.117}, "hse06": {"electron_barrier_ev": 0.466, "hole_barrier_ev": 1.765}, "dielectric_dependent_pbe0_at_rest": {"electron_barrier_ev": 0.707, "hole_barrier_ev": 1.907}}, "partly_crystallised_but_counted_with_the_rest": {"stacks": "0 of 10", "cells_of_the_glass": "0 of 6"}, "definitions": "The barrier for holes is the channel's valence edge less the insulator's, and that for electrons is the insulator's conduction edge less the channel's. By our own rule, the glass's valence edge passes over one filled level for every 20 anions, which in oxides usually puts it 0.2 to 0.7 eV under the highest, and with nitrogen can put it further. Its conduction edge passes over up to as many empty levels that are spread over fewer than ten atoms.", "run_times": ["r²SCAN and HSE06 on the channel's crystal in our DFT code (8 atoms): 9 s on 16 vCPUs (AMD EPYC).", "melt, quench and vibrations of the glass with PET-MAD, 6 runs (105 atoms): 1,273 to 3,228 s each on 4 vCPUs (AMD EPYC, Intel Xeon).", "r²SCAN relaxation of the glass in our DFT code, 6 runs (105 atoms): 143 to 1,404 s each on 16 vCPUs (AMD EPYC, Intel Xeon).", "levels of the glass in our DFT code, once with HSE06 and twice with dielectric-dependent PBE0, 6 runs (105 atoms): 282 to 732 s each on 16 vCPUs (AMD EPYC).", "melt and quench of the insulator on the channel with PET-MAD, 10 runs (234 atoms): 1,028 to 2,105 s each on 16 vCPUs (AMD EPYC, Intel Xeon).", "r²SCAN relaxation of the stack in our DFT code, 10 runs (234 atoms): 140 to 451 s each on 16 vCPUs (Intel Xeon)."]}